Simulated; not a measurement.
{"material": "amorphous SiO₂/largely crystalline HfO₂ with an oxide layer of 75% Ga and 25% Y", "family": "dipole layers between amorphous silica and largely crystalline hafnia", "design": {"dopant": "Ga", "codopant": "Y", "share": 25}, "added_cations_1e14_per_cm2": {"Ga": 5.44, "Y": 1.81}, "method": "Learned potentials made this structure. NEP89 quenched the two films, and PET-MAD relaxed them, and then, with every mass set to 25 u, melted the middle of the stack at 5000 K, held it at 3200 K for 4.5 ps, cooled it to 1400 K in 9 ps and then to 100 K, and relaxed it. r²SCAN at 500 eV (PAW, Γ point, dipole correction) then relaxed it for up to 12 steps, towards 0.12 eV/Å. Atoms tagged 0 stayed where the potentials put them, and those tagged 2 moved as one body. The undoped stacks' and crystalline oxides' values were calculated beforehand in the DFT code, with the same PAW files. A threshold shift is the vacuum step of a blank, which is the same stack with a layer of HfO₂, less this stack's.", "check_against_measurements": "This method missed its check: for six elements, differences between mean shifts were 0.32 V off, where 0.25 was allowed and predicting no change gives 0.44. That supports a large change's direction, and not its size. The other quantities are unchecked. No measured shift was compared for Ga. Measured with Y alone, in other stacks: −0.14 V for 0.1 nm of its oxide, and −0.22 V for 0.7 nm (Zheng et al., IEEE Transactions on Electron Devices, 2022).", "limits": "There is no silicon channel, gate metal or fixed charge, and the layer was put at the interface by hand. The potentials have no explicit long-range electrostatics. PET-MAD's energies favour large dipoles more than r²SCAN's do, so it probably exaggerates differences between layers. The slab's free faces can set its gap. The melt's height is fixed by an assumed volume for each oxide, which the added thickness mostly repeats.", "note": "This is one small glass. Its step scatters from glass to glass by 0.6 to 1.2 V, depending on the layer, so only the mean of many is a prediction. A state's shares are as the DFT code divides it among the atoms, and another division would give other shares.", "zero_of_the_shifts": "The blank only adds HfO₂ to HfO₂, which should shift nothing, yet its vacuum step lies 0.26 ± 0.05 V from that of the stack with no layer, for an unknown cause. So the zero of these shifts is unsure by about that much, and those from the blank were mostly more negative than the measured ones. This layer's mean shift is negative from the blank and positive from the stack with no layer, so the calculation doesn't show which way it moves a threshold.", "threshold_shift_of_all_cells_V": {"mean": -0.03, "standard_error": 0.063, "cells": 128, "mean_from_the_stack_with_no_layer": 0.234}, "r2SCAN": {"vacuum_step_hafnia_less_silica_eV": -2.007, "slab_gap_eV": 4.055, "highest_filled_state_shares": {"O": 0.94, "Si": 0.01, "Hf": 0.01, "Ga": 0.02, "Y": 0.02}, "lowest_empty_state_shares": {"O": 0.41, "Si": 0.0, "Hf": 0.58, "Ga": 0.01, "Y": 0.0}, "threshold_shift_V": 0.327, "largest_force_left_eV_per_angstrom": 0.065, "dopants": {"Ga": {"effective_coordination_number": 3.98, "oxygen_bond_angstrom": 1.864, "share_of_its_oxygens_on_Si": 0.35, "share_of_its_oxygens_on_Hf": 0.6}, "Y": {"effective_coordination_number": 4.17, "oxygen_bond_angstrom": 2.181, "share_of_its_oxygens_on_Si": 0.14, "share_of_its_oxygens_on_Hf": 0.57}}, "Si_O_Si_bridges": 41, "oxygens_on_one_Si": 14, "O_O_bonds": 0}, "structure_from_the_learned_potentials": {"cell_angstrom": [10.5, 10.5, 29.0], "elements": "O O Si O O Si O Si Si O O O Si O O O O O O O O O O Si O O O O O Si Si O Si Si O O O O Si O O O O Si Si O Si Si Si O O Si Si O Si O O O Si O O O Si O Si O O Si O O O Si O O Hf O O O Hf O Hf O O O O O O Hf O O Hf O O O O O Hf O Hf O Hf O Hf O Hf Hf O Hf Hf Hf O Hf O O Hf O O Hf O Hf O Hf O O O O O O O O Hf Hf O Hf O O O O Hf O Hf O O O Ga O Ga O O Ga O Y Ga O O O Ga O O Ga O O Y O", "tags": "10111001000001111011110001100110010111100010001010000010110100100001101012122121121112211211112112221122221222212121212211221221111211122221121211111111111111111111", "positions_angstrom": [[5.658, 4.779, 12.502], [4.267, 9.809, 8.893], [2.017, 1.627, 11.64], [0.913, 4.924, 11.828], [0.572, 2.362, 11.437], [1.011, 0.326, 6.846], [6.202, 9.382, 6.972], [4.315, 8.267, 14.181], [4.406, 6.244, 7.314], [1.91, 1.123, 5.744], [3.037, 5.492, 7.705], [6.726, 3.792, 5.285], [10.164, 8.204, 6.733], [1.26, 6.595, 9.913], [5.556, 9.229, 14.544], [1.7, 0.326, 12.531], [6.826, 7.29, 15.872], [7.624, 4.59, 7.703], [2.231, 9.147, 10.635], [3.366, 8.865, 13.018], [3.033, 2.532, 12.52], [2.689, 1.144, 10.235], [8.337, 10.475, 7.963], [10.288, 6.881, 9.274], [7.386, 8.302, 9.011], [2.038, 4.114, 9.522], [6.795, 7.415, 11.444], [5.408, 3.419, 7.566], [9.9, 5.67, 8.268], [1.983, 9.249, 12.277], [4.214, 5.429, 12.792], [10.489, 1.35, 7.551], [3.357, 1.663, 6.271], [1.949, 5.327, 10.632], [8.288, 2.269, 6.631], [5.524, 6.264, 17.932], [3.298, 4.643, 13.902], [4.379, 2.439, 14.916], [7.919, 8.093, 10.539], [9.252, 4.658, 5.781], [2.946, 2.609, 7.552], [0.332, 9.541, 6.12], [3.332, 5.685, 11.427], [2.288, 4.052, 7.88], [7.985, 3.82, 6.312], [8.599, 2.178, 9.267], [7.923, 2.958, 10.508], [4.647, 9.438, 7.352], [2.761, 10.192, 9.47], [0.233, 6.815, 6.098], [1.908, 10.267, 8.07], [6.268, 4.406, 8.556], [8.918, 1.454, 7.869], [4.84, 5.424, 5.948], [3.104, 3.014, 14.087], [10.433, 8.205, 8.347], [0.714, 8.548, 13.035], [6.606, 3.769, 9.99], [7.622, 9.087, 7.626], [9.206, 7.086, 10.433], [4.16, 0.255, 6.498], [5.475, 5.844, 8.523], [10.343, 3.72, 11.978], [4.175, 7.852, 7.104], [10.364, 5.351, 6.736], [8.543, 8.26, 6.573], [1.026, 4.237, 6.879], [6.671, 5.988, 16.755], [4.801, 6.826, 13.511], [4.233, 2.712, 5.354], [7.582, 1.894, 11.676], [5.255, 3.833, 5.97], [0.284, 4.225, 20.111], [6.647, 0.743, 23.655], [6.749, 2.499, 19.544], [6.65, 4.242, 23.665], [1.396, 0.741, 23.656], [8.089, 7.697, 19.657], [2.692, 9.483, 23.287], [10.158, 1.066, 16.325], [9.421, 4.198, 18.213], [9.417, 2.491, 21.896], [5.498, 0.621, 19.99], [8.021, 4.244, 19.704], [7.988, 0.74, 19.716], [9.089, 7.743, 23.708], [6.695, 5.989, 21.703], [5.865, 2.588, 16.16], [2.72, 4.23, 19.284], [6.692, 9.493, 21.698], [6.768, 5.89, 19.633], [0.238, 0.629, 19.961], [0.422, 7.834, 20.014], [5.869, 9.182, 17.774], [6.696, 2.499, 21.701], [2.697, 7.193, 18.397], [1.622, 5.822, 19.589], [1.444, 5.987, 21.703], [2.694, 2.487, 23.289], [6.648, 7.744, 23.657], [6.949, 9.461, 19.505], [6.428, 4.512, 16.113], [7.944, 9.489, 23.282], [4.164, 9.485, 21.896], [0.03, 0.741, 22.182], [7.944, 2.489, 23.286], [5.29, 2.121, 17.994], [7.944, 5.99, 23.288], [2.693, 5.985, 23.291], [0.029, 7.74, 22.182], [3.837, 7.737, 23.714], [7.068, 9.296, 15.872], [3.842, 4.235, 23.715], [8.414, 9.5, 17.806], [5.278, 7.737, 22.186], [5.451, 7.774, 20.035], [4.166, 5.987, 21.903], [9.457, 0.835, 18.269], [1.396, 7.737, 23.658], [0.033, 4.24, 22.186], [7.115, 1.193, 15.566], [1.682, 9.686, 19.666], [9.089, 0.737, 23.707], [9.416, 9.491, 21.89], [0.074, 5.923, 18.301], [3.837, 0.732, 23.709], [1.446, 2.497, 21.702], [8.063, 2.472, 17.865], [1.774, 2.579, 14.905], [2.803, 0.874, 20.093], [1.913, 8.426, 16.631], [5.283, 4.239, 22.19], [0.123, 2.574, 18.282], [1.685, 2.574, 19.548], [9.574, 0.692, 13.509], [4.169, 2.49, 21.902], [1.442, 9.488, 21.7], [9.092, 4.238, 23.709], [5.278, 0.737, 22.184], [9.528, 4.242, 16.169], [9.655, 7.766, 18.31], [1.4, 4.24, 23.664], [3.474, 7.904, 15.536], [9.417, 5.99, 21.899], [4.506, 7.912, 18.368], [8.785, 9.093, 15.0], [6.826, 6.174, 12.741], [8.448, 9.507, 11.114], [8.251, 6.068, 13.757], [4.057, 0.794, 18.67], [8.008, 5.936, 17.759], [9.083, 2.346, 15.026], [1.528, 1.27, 16.165], [0.516, 9.405, 18.019], [5.586, 4.234, 20.071], [2.488, 1.572, 17.707], [10.376, 9.669, 14.312], [0.294, 7.407, 16.238], [9.951, 3.738, 13.532], [8.557, 0.45, 12.068], [1.475, 10.007, 15.417], [9.029, 4.006, 11.065], [9.998, 5.751, 14.691], [3.316, 9.542, 18.279]]}, "structure_after_r2SCAN": {"cell_angstrom": [10.5, 10.5, 29.0], "elements": "O O Si O O Si O Si Si O O O Si O O O O O O O O O O Si O O O O O Si Si O Si Si O O O O Si O O O O Si Si O Si Si Si O O Si Si O Si O O O Si O O O Si O Si O O Si O O O Si O O Hf O O O Hf O Hf O O O O O O Hf O O Hf O O O O O Hf O Hf O Hf O Hf O Hf Hf O Hf Hf Hf O Hf O O Hf O O Hf O Hf O Hf O O O O O O O O Hf Hf O Hf O O O O Hf O Hf O O O Ga O Ga O O Ga O Y Ga O O O Ga O O Ga O O Y O", "tags": "10111001000001111011110001100110010111100010001010000010110100100001101012122121121112211211112112221122221222212121212211221221111211122221121211111111111111111111", "positions_angstrom": [[5.612, 4.638, 12.476], [4.267, 9.809, 8.893], [2.014, 1.606, 11.535], [0.899, 4.874, 11.798], [0.562, 2.3, 11.263], [1.011, 0.326, 6.846], [6.202, 9.382, 6.972], [4.271, 8.18, 14.007], [4.406, 6.244, 7.314], [1.91, 1.123, 5.744], [3.037, 5.492, 7.705], [6.726, 3.792, 5.285], [10.164, 8.204, 6.733], [1.253, 6.587, 9.916], [5.465, 9.213, 14.27], [1.767, 0.31, 12.457], [6.717, 7.2, 15.545], [7.624, 4.59, 7.703], [2.172, 9.138, 10.526], [3.262, 8.697, 12.87], [2.978, 2.591, 12.374], [2.742, 1.142, 10.169], [8.337, 10.475, 7.963], [10.288, 6.881, 9.274], [7.386, 8.302, 9.011], [2.014, 4.095, 9.507], [6.74, 7.243, 11.344], [5.408, 3.419, 7.566], [9.9, 5.67, 8.268], [1.926, 9.219, 12.149], [4.192, 5.346, 12.727], [10.489, 1.35, 7.551], [3.357, 1.663, 6.271], [1.934, 5.305, 10.606], [8.288, 2.269, 6.631], [5.407, 6.127, 17.552], [3.244, 4.621, 13.856], [4.293, 2.328, 14.719], [7.869, 8.011, 10.527], [9.252, 4.658, 5.781], [2.946, 2.609, 7.552], [0.332, 9.541, 6.12], [3.322, 5.637, 11.375], [2.288, 4.052, 7.88], [7.985, 3.82, 6.312], [8.599, 2.178, 9.267], [7.902, 2.972, 10.478], [4.647, 9.438, 7.352], [2.77, 10.19, 9.432], [0.233, 6.815, 6.098], [1.908, 10.267, 8.07], [6.268, 4.406, 8.556], [8.918, 1.454, 7.869], [4.84, 5.424, 5.948], [3.032, 2.994, 13.955], [10.433, 8.205, 8.347], [0.619, 8.527, 12.813], [6.581, 3.77, 9.987], [7.622, 9.087, 7.626], [9.208, 7.079, 10.435], [4.16, 0.255, 6.498], [5.475, 5.844, 8.523], [10.343, 3.644, 11.83], [4.175, 7.852, 7.104], [10.364, 5.351, 6.736], [8.543, 8.26, 6.573], [1.026, 4.237, 6.879], [6.583, 5.871, 16.39], [4.798, 6.743, 13.395], [4.233, 2.712, 5.354], [7.561, 1.942, 11.678], [5.255, 3.833, 5.97], [0.141, 4.086, 19.766], [6.488, 0.583, 23.302], [6.609, 2.361, 19.201], [6.491, 4.082, 23.312], [1.236, 0.581, 23.303], [7.944, 7.549, 19.323], [2.532, 9.323, 22.934], [10.044, 0.923, 16.026], [9.302, 4.063, 17.907], [9.258, 2.33, 21.543], [5.342, 0.456, 19.657], [7.863, 4.096, 19.364], [7.835, 0.614, 19.374], [8.929, 7.582, 23.355], [6.536, 5.829, 21.35], [5.818, 2.447, 15.89], [2.574, 4.084, 18.94], [6.532, 9.332, 21.345], [6.608, 5.743, 19.274], [0.089, 0.462, 19.628], [0.274, 7.681, 19.677], [5.731, 9.062, 17.45], [6.537, 2.339, 21.348], [2.568, 7.051, 18.095], [1.493, 5.68, 19.248], [1.284, 5.827, 21.35], [2.534, 2.326, 22.936], [6.488, 7.584, 23.304], [6.805, 9.314, 19.17], [6.362, 4.376, 15.776], [7.784, 9.329, 22.929], [4.004, 9.325, 21.543], [-0.13, 0.58, 21.829], [7.785, 2.328, 22.933], [5.158, 1.955, 17.678], [7.785, 5.829, 22.935], [2.533, 5.824, 22.938], [-0.13, 7.579, 21.829], [3.678, 7.576, 23.36], [6.979, 9.228, 15.579], [3.682, 4.075, 23.362], [8.278, 9.363, 17.495], [5.119, 7.577, 21.832], [5.295, 7.613, 19.676], [4.007, 5.827, 21.55], [9.321, 0.683, 17.947], [1.236, 7.576, 23.305], [-0.127, 4.08, 21.833], [7.011, 1.015, 15.259], [1.545, 9.54, 19.336], [8.929, 0.577, 23.354], [9.256, 9.331, 21.537], [-0.053, 5.785, 17.971], [3.677, 0.571, 23.356], [1.287, 2.336, 21.349], [7.901, 2.346, 17.485], [1.691, 2.559, 14.735], [2.662, 0.721, 19.785], [1.81, 8.319, 16.343], [5.124, 4.079, 21.837], [-0.036, 2.413, 17.988], [1.552, 2.428, 19.215], [9.591, 0.668, 13.311], [4.009, 2.329, 21.549], [1.283, 9.328, 21.346], [8.932, 4.078, 23.356], [5.118, 0.577, 21.83], [9.491, 4.112, 15.908], [9.517, 7.608, 17.98], [1.24, 4.079, 23.311], [3.481, 7.82, 15.396], [9.257, 5.83, 21.546], [4.381, 7.759, 17.971], [8.68, 9.024, 14.705], [6.784, 6.044, 12.669], [8.285, 9.424, 11.174], [8.24, 5.903, 13.627], [3.911, 0.64, 18.346], [7.891, 5.809, 17.427], [8.951, 2.267, 14.783], [1.407, 1.17, 15.876], [0.381, 9.247, 17.698], [5.428, 4.085, 19.713], [2.35, 1.432, 17.426], [10.282, 9.604, 14.091], [0.219, 7.276, 15.919], [9.917, 3.584, 13.36], [8.453, 0.431, 11.974], [1.414, 9.909, 15.16], [9.035, 4.023, 10.954], [10.044, 5.6, 14.43], [3.172, 9.4, 17.951]]}, "run_times": ["melt and quench of 2 cells with the learned potential PET-MAD, 64 runs (164 atoms): 2,656 to 9,174 s each on 4 vCPUs (AMD EPYC, Intel Xeon).", "r²SCAN relaxation, 128 runs (164 atoms): 116 to 869 s each on 16 vCPUs (AMD EPYC, Intel Xeon).", "HSE06 single point, 4 runs (164 atoms): 796 to 1,583 s each on 16 vCPUs (Intel Xeon)."]}